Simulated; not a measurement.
{"material": "amorphous Hf₀.₇Al₀.₃O₁.₁₃N₀.₄₈ on monolayer MoTe₂", "family": "amorphous insulators on monolayer channels", "design": {"channel": "MoTe2", "host": "Hf", "guest": "Al", "share": 0.3, "nitrogen": 0.3}, "what": "one periodic stack of amorphous Hf₀.₇Al₀.₃O₁.₁₃N₀.₄₈ and monolayer MoTe₂, with two interfaces", "formula": "Al17Hf40Mo12H8N29O66Te24", "method": "A stack is periodic, with one perfect trigonal prismatic sheet of 12 formula units between the two faces of a film of the insulator. The film was melted and quenched alone by the learned potential PET-MAD, with every mass set to 25 u, and four hydrogens on each face, which extra anions balance (two H₂O in an oxide). Restraints kept it within 21 Å, the anions apart, and each hydrogen on an anion near its face. That potential, with D3's dispersion, laid the sheet on the film and set the stack's height. Then r²SCAN+rVV10 relaxed its atoms for up to about eight steps at Γ, and r²SCAN at one other k-point lined up the sheet and the film's middle by the potentials at their atoms. The insulator's edges are medians over 6 cells of the glass alone, which PET-MAD quenched and r²SCAN relaxed. They are from PBE0 with 1/ε∞ of exact exchange, in one snapshot of PET-MAD's zero-point and 300 K vibrations. The sheet is cut from the 2H crystal, as r²SCAN+rVV10 relaxes that. Its edges are the free sheet's in HSE06, each moved as spin–orbit coupling moves r²SCAN's. The code is our DFT code, but for the crystal, the spin–orbit shifts and the glass's ε∞, which are VASP's.", "check_against_measurements": {"summary": "This method failed its check, against 20 barriers for holes by photoemission on MoS₂ and WS₂ of one or more layers. A change of insulator was 1.31 eV off (root mean square), where 0.5 was allowed and predicting no change gives 1.28. The values were 1.0 eV off, and the worst, one each of TiO₂ and ZnO, 2.5 eV. Three changes of channel on silica were 0.95 eV off, against 0.57. Six conduction edges by internal photoemission were from 0.4 eV too low to 1.4 eV too high. These figures are from before hydrogen was tethered to the anions in the melt. The channel's gap, which the barrier for electrons subtracts, is unchecked, as are the density, the permittivity and the bonds.", "properties": {}}, "caveats": ["The barriers rest on the dipoles of the film's faces, which the potential and the assumed amount of hydrogen set, and the standard errors leave that out. The potential feels no long-range field, and nothing keeps a film unpolarised. So a stack's barriers are for the film's middle, between faces whose own can differ by 2 eV. An insulator that is grown on a sheet may meet it quite differently, and its screening of the sheet's gap isn't included.", "A stack has a gap if r²SCAN gives it over 0.3 eV at its one k-point. The others are averaged in, and the mean is unsound if they are the majority.", "By our own rule, a cell is partly crystallised if its cations' strongest Bragg peak is over half a perfect crystal's. Glassy ones have 0.15 to 0.4 of it, and some lie between.", "The hybrid's gaps of these glasses can miss those of real films by about 2 eV either way. Silica's is 9.9 eV against a measured 8.9 (Afanas'ev and Stesmans, 2000).", "The quick quench leaves defects in some films, such as molecules of water, or silicon with under four anions."], "this_stack": {"electron_barrier_ev": 1.27, "hole_barrier_ev": 1.932, "r2scan_gap_at_one_k_point_ev": 1.523}, "mean_of_all_stacks": {"electron_barrier_ev": 1.468, "hole_barrier_ev": 1.733, "percent_with_a_gap": 100.0}, "partly_crystallised": false, "strongest_bragg_peak_of_the_cations": 0.139, "closest_pair_across_without_hydrogen": {"atoms": "Te–O", "angstrom": 3.1}, "hydrogens_on_no_anion": 0, "oxygens_with_two_or_more_hydrogens": 0, "quench_ps": 14.4, "structure_from_learned_potential": {"lattice_angstrom": [[12.271, 0.0, 0.0], [-6.135, 10.627, 0.0], [0.0, 0.0, 26.161]], "sites_fractional": [["Mo", 0.1808, 0.667, 0.0563], ["Te", 0.8482, 0.3326, 0.9873], ["Te", 0.8471, 0.3335, 0.1246], ["Mo", 0.348, 0.0005, 0.0561], ["Te", 0.0146, 0.6675, 0.9873], ["Te", 0.0136, 0.6665, 0.1245], ["Mo", 0.1815, 0.1671, 0.0576], ["Te", 0.847, 0.8339, 0.9871], ["Te", 0.847, 0.8335, 0.1252], ["Mo", 0.3474, 0.5008, 0.0568], ["Te", 0.0164, 0.1671, 0.9891], ["Te", 0.0132, 0.1669, 0.1254], ["Mo", 0.5142, 0.8337, 0.0564], ["Te", 0.181, 0.5002, 0.9876], ["Te", 0.1808, 0.5009, 0.1252], ["Mo", 0.5136, 0.3329, 0.056], ["Te", 0.1803, 0.0009, 0.9881], ["Te", 0.1807, 0.9979, 0.1247], ["Mo", 0.6808, 0.6675, 0.056], ["Te", 0.3462, 0.3331, 0.9883], ["Te", 0.349, 0.3349, 0.1256], ["Mo", 0.847, 0.9999, 0.0565], ["Te", 0.5131, 0.6663, 0.9878], ["Te", 0.5146, 0.6674, 0.1253], ["Mo", 0.6806, 0.1665, 0.056], ["Te", 0.3474, 0.8334, 0.9876], ["Te", 0.3474, 0.8337, 0.1249], ["Mo", 0.8485, 0.5001, 0.0555], ["Te", 0.5139, 0.1667, 0.9873], ["Te", 0.5142, 0.1667, 0.1246], ["Mo", 0.0128, 0.8331, 0.0562], ["Te", 0.6804, 0.4998, 0.9874], ["Te", 0.6822, 0.4996, 0.1237], ["Mo", 0.0148, 0.3341, 0.0568], ["Te", 0.6806, 0.9994, 0.9871], ["Te", 0.6806, 0.0006, 0.1249], ["N", 0.6163, 0.0034, 0.581], ["Hf", 0.7498, 0.9151, 0.3206], ["Hf", 0.4328, 0.8675, 0.6079], ["O", 0.706, 0.254, 0.6046], ["O", 0.6279, 0.5193, 0.3539], ["Hf", 0.0182, 0.641, 0.3901], ["O", 0.5908, 0.3132, 0.3145], ["O", 0.3196, 0.662, 0.6241], ["N", 0.5839, 0.1833, 0.7138], ["N", 0.8845, 0.1201, 0.8775], ["O", 0.4554, 0.8017, 0.5352], ["O", 0.595, 0.8908, 0.7781], ["Hf", 0.2353, 0.1336, 0.7536], ["Hf", 0.5766, 0.6358, 0.3189], ["Hf", 0.7288, 0.995, 0.8358], ["Hf", 0.2188, 0.1563, 0.5426], ["O", 0.904, 0.051, 0.4249], ["O", 0.9847, 0.2974, 0.4279], ["Hf", 0.756, 0.5063, 0.6467], ["Hf", 0.0026, 0.9431, 0.6211], ["O", 0.8564, 0.9903, 0.7811], ["O", 0.0282, 0.1436, 0.5181], ["Hf", 0.0193, 0.4052, 0.3587], ["O", 0.2582, 0.3786, 0.4019], ["O", 0.9763, 0.7009, 0.5272], ["Hf", 0.7925, 0.1327, 0.4112], ["O", 0.6569, 0.7831, 0.2712], ["Hf", 0.293, 0.4301, 0.7823], ["Hf", 0.3625, 0.5159, 0.4548], ["N", 0.8991, 0.9316, 0.6831], ["O", 0.4641, 0.7004, 0.3456], ["O", 0.7032, 0.6152, 0.5008], ["O", 0.2359, 0.4327, 0.7072], ["O", 0.6326, 0.449, 0.7128], ["N", 0.615, 0.5468, 0.2473], ["N", 0.18, 0.7851, 0.4505], ["O", 0.5851, 0.776, 0.6058], ["Al", 0.2585, 0.9596, 0.5884], ["O", 0.5829, 0.3394, 0.8204], ["O", 0.1385, 0.3671, 0.6072], ["Hf", 0.5778, 0.2835, 0.4561], ["Hf", 0.2922, 0.7473, 0.4925], ["O", 0.386, 0.0449, 0.405], ["O", 0.2633, 0.2617, 0.8038], ["N", 0.6592, 0.5979, 0.6135], ["Hf", 0.2223, 0.6038, 0.6927], ["Hf", 0.5214, 0.1869, 0.5796], ["Hf", 0.1712, 0.842, 0.7657], ["O", 0.5402, 0.606, 0.4267], ["Al", 0.0354, 0.2128, 0.583], ["O", 0.6381, 0.1796, 0.4072], ["Al", 0.5561, 0.6479, 0.6489], ["N", 0.7606, 0.0887, 0.4895], ["Al", 0.5147, 0.0089, 0.3953], ["N", 0.7265, 0.0236, 0.6862], ["Al", 0.9194, 0.4035, 0.7374], ["Hf", 0.9599, 0.9269, 0.3874], ["N", 0.6574, 0.9747, 0.3742], ["N", 0.7233, 0.4341, 0.4261], ["O", 0.3159, 0.6433, 0.7572], ["O", 0.4117, 0.4531, 0.3156], ["O", 0.1093, 0.1308, 0.3848], ["O", 0.9972, 0.7539, 0.7253], ["O", 0.5952, 0.1574, 0.5128], ["Hf", 0.0725, 0.8513, 0.4793], ["O", 0.6575, 0.8281, 0.4884], ["N", 0.3543, 0.6696, 0.4345], ["Al", 0.2559, 0.8799, 0.3903], ["O", 0.9012, 0.2547, 0.7169], ["O", 0.6536, 0.8195, 0.8591], ["Al", 0.5869, 0.8847, 0.7131], ["N", 0.1935, 0.4737, 0.832], ["O", 0.5611, 0.3408, 0.6257], ["Hf", 0.9188, 0.0927, 0.7192], ["O", 0.2861, 0.8461, 0.5602], ["O", 0.124, 0.9568, 0.5437], ["N", 0.1906, 0.3945, 0.4971], ["O", 0.0598, 0.5202, 0.4251], ["O", 0.5005, 0.9259, 0.4545], ["O", 0.0599, 0.6005, 0.6332], ["O", 0.1518, 0.1463, 0.2326], ["Hf", 0.7122, 0.605, 0.4216], ["N", 0.4824, 0.5314, 0.7946], ["N", 0.7242, 0.7816, 0.373], ["O", 0.3061, 0.2068, 0.3273], ["Al", 0.4286, 0.0238, 0.6988], ["N", 0.8735, 0.1556, 0.5993], ["O", 0.2377, 0.1796, 0.467], ["O", 0.9034, 0.6931, 0.6346], ["Hf", 0.1054, 0.235, 0.4466], ["N", 0.1132, 0.1322, 0.6117], ["N", 0.9396, 0.9912, 0.3154], ["O", 0.8316, 0.4078, 0.6832], ["Al", 0.0586, 0.7336, 0.6645], ["Hf", 0.7422, 0.2021, 0.6723], ["O", 0.8065, 0.5002, 0.5749], ["O", 0.9056, 0.7145, 0.407], ["Hf", 0.7389, 0.3549, 0.3568], ["N", 0.4435, 0.5638, 0.5307], ["Hf", 0.5101, 0.4574, 0.5701], ["O", 0.9288, 0.885, 0.4673], ["Hf", 0.7448, 0.9644, 0.6159], ["Hf", 0.2512, 0.3077, 0.6586], ["O", 0.1092, 0.1744, 0.7149], ["N", 0.1336, 0.9359, 0.396], ["Hf", 0.8096, 0.6888, 0.5606], ["O", 0.3936, 0.8693, 0.3652], ["Al", 0.314, 0.6977, 0.3622], ["Hf", 0.6436, 0.2315, 0.7936], ["O", 0.537, 0.3362, 0.5243], ["N", 0.8481, 0.8825, 0.5703], ["O", 0.1115, 0.309, 0.3154], ["Al", 0.0727, 0.4454, 0.4823], ["Hf", 0.5934, 0.7234, 0.7936], ["O", 0.4153, 0.5027, 0.6335], ["O", 0.0712, 0.5249, 0.7453], ["N", 0.3179, 0.0149, 0.7481], ["O", 0.6515, 0.1045, 0.8355], ["O", 0.461, 0.8932, 0.6874], ["O", 0.3457, 0.1027, 0.5481], ["N", 0.4096, 0.0309, 0.6278], ["O", 0.1783, 0.7319, 0.8176], ["O", 0.5776, 0.7339, 0.7063], ["N", 0.1631, 0.5856, 0.5293], ["Al", 0.2657, 0.4271, 0.3374], ["Hf", 0.1145, 0.1489, 0.3037], ["Hf", 0.6246, 0.499, 0.7846], ["Hf", 0.7912, 0.2143, 0.5474], ["O", 0.1985, 0.7583, 0.7008], ["O", 0.1332, 0.8889, 0.6352], ["O", 0.9343, 0.3866, 0.5248], ["N", 0.0743, 0.947, 0.7876], ["O", 0.214, 0.5379, 0.3396], ["O", 0.8382, 0.2535, 0.3495], ["Hf", 0.2699, 0.5158, 0.5693], ["O", 0.8155, 0.3639, 0.7877], ["Al", 0.5179, 0.2925, 0.6917], ["Al", 0.1839, 0.5988, 0.8], ["N", 0.9237, 0.4956, 0.3406], ["Hf", 0.8469, 0.9739, 0.5001], ["O", 0.176, 0.7324, 0.3518], ["Hf", 0.9963, 0.5636, 0.5631], ["Hf", 0.5605, 0.792, 0.4143], ["O", 0.3305, 0.3138, 0.5811], ["Al", 0.5887, 0.9941, 0.51], ["N", 0.3579, 0.2552, 0.6985], ["Al", 0.5521, 0.734, 0.5384], ["O", 0.4577, 0.2965, 0.4072], ["Hf", 0.2791, 0.1297, 0.3976], ["Hf", 0.9002, 0.8377, 0.7504], ["Al", 0.4808, 0.3543, 0.3403], ["N", 0.7434, 0.6931, 0.7835], ["H", 0.6293, 0.474, 0.2564], ["H", 0.543, 0.5131, 0.2217], ["H", 0.2046, 0.1384, 0.2066], ["H", 0.6922, 0.6131, 0.2286], ["H", 0.1478, 0.4256, 0.8637], ["H", 0.9025, 0.2078, 0.8864], ["H", 0.9664, 0.1191, 0.8794], ["H", 0.0664, 0.9738, 0.8237]]}, "structure_after_r2scan": {"lattice_angstrom": [[12.271, 0.0, 0.0], [-6.135, 10.627, 0.0], [0.0, 0.0, 26.161]], "sites_fractional": [["Mo", 0.1932, 0.6607, 0.0328], ["Te", 0.8605, 0.3249, 0.9628], ["Te", 0.8578, 0.3236, 0.1015], ["Mo", 0.3614, 0.9898, 0.0319], ["Te", 0.0267, 0.6577, 0.9629], ["Te", 0.0254, 0.6576, 0.1013], ["Mo", 0.1951, 0.1597, 0.0333], ["Te", 0.8601, 0.824, 0.962], ["Te", 0.8593, 0.8244, 0.1011], ["Mo", 0.3609, 0.4887, 0.0337], ["Te", 0.0301, 0.159, 0.9642], ["Te", 0.0253, 0.1559, 0.1016], ["Mo", 0.5234, 0.8214, 0.0315], ["Te", 0.1927, 0.4904, 0.9666], ["Te", 0.1919, 0.4908, 0.1011], ["Mo", 0.5238, 0.3227, 0.0321], ["Te", 0.1929, 0.9912, 0.9641], ["Te", 0.1931, 0.9891, 0.1004], ["Mo", 0.6933, 0.6601, 0.0317], ["Te", 0.359, 0.3242, 0.963], ["Te", 0.3608, 0.3236, 0.1027], ["Mo", 0.8618, 0.9903, 0.0314], ["Te", 0.5229, 0.6535, 0.9633], ["Te", 0.5272, 0.6583, 0.1012], ["Mo", 0.6928, 0.1602, 0.0315], ["Te", 0.3587, 0.8233, 0.9622], ["Te", 0.3607, 0.8246, 0.1014], ["Mo", 0.8615, 0.4908, 0.032], ["Te", 0.525, 0.1581, 0.9627], ["Te", 0.5262, 0.1574, 0.1008], ["Mo", 0.0237, 0.8222, 0.0321], ["Te", 0.6928, 0.4909, 0.9637], ["Te", 0.6931, 0.4916, 0.0997], ["Mo", 0.023, 0.3214, 0.0332], ["Te", 0.6928, 0.9915, 0.9638], ["Te", 0.6929, 0.9909, 0.0992], ["N", 0.5971, 0.9704, 0.5813], ["Hf", 0.7406, 0.9223, 0.3274], ["Hf", 0.4201, 0.8579, 0.6137], ["O", 0.6755, 0.2132, 0.6178], ["O", 0.6832, 0.5517, 0.3586], ["Hf", 0.0267, 0.6696, 0.3922], ["O", 0.5831, 0.3267, 0.3169], ["O", 0.3192, 0.6611, 0.6344], ["N", 0.5718, 0.1754, 0.7235], ["N", 0.8906, 0.1421, 0.8504], ["O", 0.4134, 0.7447, 0.5485], ["O", 0.5861, 0.8883, 0.7854], ["Hf", 0.2262, 0.1305, 0.7609], ["Hf", 0.5902, 0.6386, 0.3296], ["Hf", 0.7087, 0.9855, 0.8444], ["Hf", 0.2144, 0.1586, 0.5466], ["O", 0.9016, 0.0724, 0.4317], ["O", 0.9929, 0.3173, 0.4276], ["Hf", 0.7503, 0.484, 0.6509], ["Hf", 0.0098, 0.9595, 0.6292], ["O", 0.827, 0.949, 0.7862], ["O", 0.0342, 0.164, 0.5239], ["Hf", 0.0167, 0.4276, 0.3612], ["O", 0.2613, 0.3801, 0.4052], ["O", 0.9584, 0.6957, 0.5352], ["Hf", 0.7925, 0.1569, 0.4168], ["O", 0.6625, 0.7806, 0.2809], ["Hf", 0.2917, 0.4287, 0.7861], ["Hf", 0.3671, 0.5195, 0.457], ["N", 0.898, 0.9296, 0.6896], ["O", 0.4765, 0.7138, 0.3521], ["O", 0.703, 0.6272, 0.5134], ["O", 0.2279, 0.4264, 0.7114], ["O", 0.633, 0.4413, 0.7204], ["N", 0.6207, 0.5518, 0.2546], ["N", 0.1786, 0.8046, 0.4555], ["O", 0.6002, 0.766, 0.6091], ["Al", 0.2511, 0.9587, 0.5926], ["O", 0.568, 0.3294, 0.8296], ["O", 0.1456, 0.3832, 0.6086], ["Hf", 0.5659, 0.2829, 0.4609], ["Hf", 0.2959, 0.7629, 0.4953], ["O", 0.3793, 0.0494, 0.4124], ["O", 0.2598, 0.2619, 0.8107], ["N", 0.6649, 0.5898, 0.6224], ["Hf", 0.2097, 0.591, 0.6975], ["Hf", 0.5077, 0.1863, 0.5874], ["Hf", 0.1638, 0.8355, 0.7711], ["O", 0.5475, 0.6074, 0.4262], ["Al", 0.0342, 0.2275, 0.5893], ["O", 0.6274, 0.1798, 0.4192], ["Al", 0.5617, 0.6447, 0.656], ["N", 0.7686, 0.1188, 0.4961], ["Al", 0.513, 0.015, 0.4063], ["N", 0.7232, 0.0199, 0.6927], ["Al", 0.9128, 0.3914, 0.748], ["Hf", 0.9557, 0.9402, 0.3927], ["N", 0.656, 0.9871, 0.3849], ["N", 0.7146, 0.4387, 0.4369], ["O", 0.3083, 0.6347, 0.7615], ["O", 0.4193, 0.4587, 0.3244], ["O", 0.1036, 0.136, 0.3892], ["O", 0.9899, 0.7473, 0.7271], ["O", 0.5964, 0.1698, 0.523], ["Hf", 0.0524, 0.8417, 0.488], ["O", 0.658, 0.84, 0.4952], ["N", 0.3595, 0.6761, 0.4404], ["Al", 0.2573, 0.8896, 0.3932], ["O", 0.8982, 0.2455, 0.727], ["O", 0.6473, 0.8086, 0.8652], ["Al", 0.5818, 0.8823, 0.72], ["N", 0.189, 0.4674, 0.8355], ["O", 0.5569, 0.3356, 0.6342], ["Hf", 0.9075, 0.0813, 0.7328], ["O", 0.2864, 0.8515, 0.5635], ["O", 0.1169, 0.9586, 0.5513], ["N", 0.1951, 0.4135, 0.4977], ["O", 0.0581, 0.54, 0.4268], ["O", 0.492, 0.9305, 0.4685], ["O", 0.067, 0.5929, 0.6398], ["O", 0.1334, 0.1397, 0.2354], ["Hf", 0.7185, 0.613, 0.434], ["N", 0.4827, 0.5317, 0.7984], ["N", 0.735, 0.8036, 0.3831], ["O", 0.2951, 0.2034, 0.3294], ["Al", 0.4183, 0.0175, 0.7049], ["N", 0.8664, 0.1587, 0.6003], ["O", 0.2338, 0.1841, 0.471], ["O", 0.9042, 0.6607, 0.632], ["Hf", 0.1046, 0.2474, 0.4504], ["N", 0.1137, 0.1455, 0.6174], ["N", 0.9276, 0.0088, 0.3225], ["O", 0.8286, 0.3965, 0.6921], ["Al", 0.0574, 0.726, 0.6693], ["Hf", 0.7321, 0.1953, 0.6854], ["O", 0.803, 0.4406, 0.5839], ["O", 0.9119, 0.727, 0.4283], ["Hf", 0.737, 0.4005, 0.3602], ["N", 0.4465, 0.5592, 0.5323], ["Hf", 0.5101, 0.4606, 0.5752], ["O", 0.9518, 0.9284, 0.4732], ["Hf", 0.7413, 0.9661, 0.6203], ["Hf", 0.2565, 0.3144, 0.662], ["O", 0.098, 0.1627, 0.7238], ["N", 0.1255, 0.9339, 0.3875], ["Hf", 0.807, 0.707, 0.5732], ["O", 0.399, 0.8767, 0.3753], ["Al", 0.3235, 0.7057, 0.3682], ["Hf", 0.6255, 0.2188, 0.8041], ["O", 0.5308, 0.3376, 0.5298], ["N", 0.8569, 0.8993, 0.5768], ["O", 0.1119, 0.319, 0.3183], ["Al", 0.0767, 0.464, 0.4835], ["Hf", 0.5995, 0.7226, 0.7975], ["O", 0.4215, 0.5005, 0.6403], ["O", 0.0613, 0.5197, 0.7534], ["N", 0.3071, 0.0096, 0.7534], ["O", 0.6267, 0.0895, 0.8467], ["O", 0.4594, 0.8942, 0.6922], ["O", 0.3387, 0.0995, 0.551], ["N", 0.3978, 0.0278, 0.634], ["O", 0.177, 0.7299, 0.8234], ["O", 0.581, 0.7358, 0.7119], ["N", 0.158, 0.5995, 0.5314], ["Al", 0.2662, 0.4325, 0.3418], ["Hf", 0.1037, 0.154, 0.3068], ["Hf", 0.6189, 0.4898, 0.7918], ["Hf", 0.7935, 0.2463, 0.5561], ["O", 0.1952, 0.7544, 0.7068], ["O", 0.1227, 0.8805, 0.6389], ["O", 0.9438, 0.3964, 0.5265], ["N", 0.0665, 0.9376, 0.7945], ["O", 0.2201, 0.5469, 0.3453], ["O", 0.8297, 0.2868, 0.3587], ["Hf", 0.2737, 0.5378, 0.5686], ["O", 0.799, 0.3442, 0.7953], ["Al", 0.5114, 0.2883, 0.7006], ["Al", 0.1806, 0.5959, 0.8055], ["N", 0.9264, 0.5273, 0.3432], ["Hf", 0.8522, 0.0006, 0.5065], ["O", 0.1876, 0.7413, 0.356], ["Hf", 0.992, 0.5655, 0.5707], ["Hf", 0.5683, 0.805, 0.4213], ["O", 0.3342, 0.3104, 0.5861], ["Al", 0.6006, 0.0225, 0.5156], ["N", 0.352, 0.2561, 0.7066], ["Al", 0.5506, 0.7345, 0.5433], ["O", 0.4506, 0.2967, 0.408], ["Hf", 0.2666, 0.1275, 0.4014], ["Hf", 0.8939, 0.8278, 0.7566], ["Al", 0.4526, 0.3324, 0.34], ["N", 0.741, 0.6793, 0.7898], ["H", 0.615, 0.4663, 0.2596], ["H", 0.5616, 0.5432, 0.2256], ["H", 0.1694, 0.1177, 0.2079], ["H", 0.7087, 0.6126, 0.2415], ["H", 0.1432, 0.4163, 0.8665], ["H", 0.9039, 0.2264, 0.8628], ["H", 0.9752, 0.1464, 0.8522], ["H", 0.062, 0.9581, 0.8321]]}, "definitions": "The barrier for holes is the channel's valence edge less the insulator's, and that for electrons is the insulator's conduction edge less the channel's. By our own rule, the glass's valence edge passes over one filled level for every 20 anions, which in oxides usually puts it 0.2 to 0.7 eV under the highest, and with nitrogen can put it further. Its conduction edge passes over up to as many empty levels that are spread over fewer than ten atoms.", "run_times": ["r²SCAN and HSE06 on the channel in our DFT code, 2 runs (3 to 12 atoms): 17 to 235 s each on 16 vCPUs (AMD EPYC, Intel Xeon).", "melt, quench and vibrations of the glass with PET-MAD, 6 runs (107 atoms): 2,194 to 2,642 s each on 4 vCPUs (AMD EPYC).", "r²SCAN relaxation of the glass in our DFT code, 6 runs (107 atoms): 105 to 337 s each on 16 vCPUs (AMD EPYC, Intel Xeon).", "levels of the glass in our DFT code, once with HSE06 and twice with dielectric-dependent PBE0, 6 runs (107 atoms): 525 to 742 s each on 16 vCPUs (AMD EPYC, Intel Xeon).", "melt and quench of the film with PET-MAD, 16 runs (160 atoms): 1,606 to 3,348 s each on 4 vCPUs (AMD EPYC, Intel Xeon).", "relaxation of the sheet on the film with PET-MAD and D3, 16 runs (196 atoms): 418 to 802 s each on 4 vCPUs (AMD EPYC, Intel Xeon).", "r²SCAN+rVV10 relaxation of the stack in our DFT code, 16 runs (196 atoms): 125 to 817 s each on 16 vCPUs (AMD EPYC, Intel Xeon)."]}